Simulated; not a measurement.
{"formula": "CuAsF6", "space_group": "C2/m", "property": "elastic stiffness", "method": {"name": "r²SCAN, from the stresses under small strains with the atoms relaxed, at 0 K", "program": "dft", "known_error": "In our tests of r²SCAN on semiconductors and insulators without moments, the bulk modulus was typically 6% from the measured one (167 crystals), and the shear modulus 4%, mostly too high (57). The strained cells have tetrahedra with Blöchl's correction."}, "notes": ["The remaining notes are on the crystal's structure and ground state.", "r²SCAN puts Cu's and Ag's filled d levels too high, so such a compound's gap is typically 1 to 2 eV too narrow, and can close."], "caution": "Some of these results are doubtful; see the notes after them.", "structure": {"cell": {"a": 9.121, "b": 5.528, "c": 5.29, "beta": 124.75}, "sites": [["Cu", "2a", 0, 0, 0], ["As", "2d", 0, 0.5, 0.5], ["F", "4i", 0.2744, 0, 0.3806], ["F", "8j", 0.051, 0.2734, 0.7756]], "relaxed_in": "r²SCAN", "starting_structure": "a calculated one, made by putting other elements into a structure from the Materials Project or the Crystallography Open Database and relaxing it with the learned potential PET-OMat"}, "values": {"bulk_modulus_GPa": null, "shear_modulus_GPa": null, "young_modulus_GPa": null, "poisson_ratio": null, "elastically_stable": null, "elastic_constants_GPa": null, "density_g_per_cm3": 3.83}, "ground_state": {"method": "r²SCAN", "program": "dft", "energy_above_hull_meV_per_atom": 98, "magnetic_order": "none"}, "notes_on_the_results": {"notes": ["A strain of about 2% moves atoms by up to 0.37 Å, too far for the stresses to be taken as linear in it, so there are no reliable elastic constants. The crystal is very soft along that motion, or unstable. Atoms of the site F2, counting that element's sites in the structure's order, move furthest, one of them roughly along [011], under the strain ε₂ = −2%, ε₄ = +3% (x along a and y in the plane of a and b).", "A linear fit to the stresses all the same gives, in GPa, C₁₁ = 26.7, C₁₂ = 15.5, C₁₃ = 16.6, C₂₂ = 27.4, C₂₃ = 14.6, C₃₃ = 33.9, C₄₄ = 7.2, C₅₅ = 14.7, C₆₆ = −0.3, C₁₅ = 5.2, C₂₅ = 0.0, C₃₅ = 6.0, C₄₆ = −13.1 (atoms relaxed under strains of about 2%, x along a and y in the plane of a and b). By those the crystal would be mechanically unstable, but such a fit can't show that it is. These numbers may be far off, and don't count as results."]}, "run_times": {"this_property": ["r²SCAN relaxation in a fixed cell for the elastic constants, 8 runs (8 atoms, 13×13×13 k-mesh): from 16 s (5 steps) to 58 s (6 steps) on 16 vCPUs, summing to 4.8 min."]}}